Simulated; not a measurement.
{"property": "migration barrier of a dopant or an impurity", "host": "YF3", "host_structure": "orthorhombic", "guest": "Ca", "defect": "interstitial Ca", "charge": 2, "unpaired_electrons": 0, "choice_of_charge": "Only this charge was tried. It needn't be the stable one at a given Fermi level.", "definition": "The highest point of the lowest path that was found on which the guest can travel without end in at least one direction, counted from the defect's lowest form (a form is a relaxed local minimum), at a fixed charge and spin. As for diffusion in equilibrium, the path needn't pass through that form, though a guest that starts there has to get out of it first. The guest may take a host atom's site while that atom stays beside it (within 3.3 Å for the lowest form, unless the path has a lower one, and about 4.6 Å on the way, or 0.3 Å more in the larger cell). It leaves out the energy to form the defect, and any trapping at others.", "method": "Plane-wave PAW DFT in our DFT code, on the host's r²SCAN lattice, with the supercell fixed and all atoms free. Forms were relaxed from many starts and joined by climbing-image elastic bands, in r²SCAN at 420 eV, in 64 sites with one mean-value k-point. The search then went on from its low forms and hops in 256 sites with the Γ point. In all it took 86 relaxations and 67 bands in r²SCAN. r²SCAN's barrier is from single points on the deciding structures, at 520 eV with one mean-value k-point. HSE06's adds to each of those the change from r²SCAN to HSE06 in the 64-site cell, where both relaxed the forms and the bands. HSE06 had no search of its own. The barrier has no spin polarisation. Single points at 420 eV, with the searches' k-points, then tested the lowest form and the highest saddle against r²SCAN's triplet and, if that lay under 2.5 eV above, against a start with opposite spins. Warnings about magnetism can come from those. A charged cell has a uniform background, and no correction, which would nearly cancel in a barrier. There is no zero-point, thermal, spin–orbit or added dispersion term.", "known_errors": "Against measured barriers of interstitials, r²SCAN missed 13 in covalent semiconductors, mostly silicon, by 0.11 eV on average (at worst 0.75 too low); 5 of H, Li and He in TiO₂, SnO₂ and In₂O₃ by 0.42 eV on average (at worst 1.15 too low); and 10 loosely measured ones, most in nitrides, by 0.43 eV on average (at worst 1.15 too low). HSE06 did about as well. None was of a halogen or in HfO₂, ZrO₂ or Al₂O₃, and a measured barrier can include trapping or be along a harder direction. The search can miss a lower form or path. A second one, with other random starts and twice the effort, moved 3 of 97 barriers by over 0.1 eV. VASP, on the same structures, came within 0.02 eV of 18 r²SCAN barriers of closed-shell defects in hosts with a gap, on average, and 0.11 at worst.", "migration_barrier_eV": {"r2SCAN": 0.88, "HSE06": null}, "r2SCAN_barrier_is_for_travel": "along [0 1 0]", "why_null": {"HSE06": "In the smaller cell the highest point of its hop was an end that had to be held in place, so HSE06's change wasn't taken at a saddle."}, "directions": {"about": "These are r²SCAN's as relaxed, and those by extent count from form A. Directions and planes are in the conventional cell, and stand for their equivalents, which together may span more dimensions than one path does. All but the lowest had a lighter search, and so are upper bounds.", "r2SCAN_barriers_by_extent_of_travel_eV": {"along [0 1 0]": 0.88, "in all three dimensions": 1.85}}, "path": {"about": "Structures and energies here are r²SCAN's as relaxed, before the final single points, and energies count from form A. A letter stands for all of a form's copies by symmetry, and a hop may be taken either way. Up to five of the lowest forms are listed, with those on the path. Other atoms than those named may lie well off their sites.", "forms": {"A": {"r2SCAN_energy_eV": 0.0, "is": "Ca between the sites. Nearest to the guest are 8 F at 2.10 to 2.52 Å."}, "B": {"r2SCAN_energy_eV": 0.01, "is": "Ca between the sites. Nearest to the guest are 7 F at 2.09 to 2.42 Å."}, "C": {"r2SCAN_energy_eV": 0.38, "is": "Ca between the sites, with a displaced Y atom 2.9 Å from it. Nearest to the guest are 8 F at 2.11 to 2.50 Å."}, "D": {"r2SCAN_energy_eV": 0.78, "is": "Ca on a site of Y, with a displaced Y atom 3.0 Å from it. Nearest to the guest are 9 F at 2.19 to 2.61 Å."}, "E": {"r2SCAN_energy_eV": 0.87, "is": "Ca between the sites, with a displaced F atom 2.0 Å from it. Nearest to the guest are 8 F at 2.02 to 2.42 Å."}}, "hops": [{"hop": 1, "between": ["E", "A"], "largest_moves": "Ca by 1.6 Å", "r2SCAN_energies_along_it_eV": [0.87, 0.88, 0.57, 0.09, 0.0], "is_the_highest": true}, {"hop": 2, "between": ["A", "A"], "largest_moves": "Ca by 1.1 Å", "r2SCAN_energies_along_it_eV": [0.0, 0.05, 0.16, 0.11, 0.02, 0.0]}], "a_sequence_of_hops_that_repeats": [1, 1, 2], "at_the_highest_saddle": "Nearest to the guest are 7 F at 2.02 to 2.41 Å."}, "r2SCAN_as_relaxed_by_sites_in_the_supercell_eV": {"64": 1.04, "256": 0.88, "64, for the larger cell's form and saddle": 1.04}, "structures": {"about": "The cells are the host's r²SCAN ones. The atoms are those within 4.5 Å of the guest, in Å from it, as r²SCAN relaxed them. The saddle needn't lie beside the lowest form.", "space_group": "Pnma (62)", "conventional_cell_ang": [[6.374, 0.0, 0.0], [0.0, 6.862, 0.0], [0.0, 0.0, 4.377]], "supercell_ang": [[12.748, 0.0, -8.754], [-12.748, 0.0, -8.754], [0.0, 13.723, 8.754]], "lowest_form": ["Ca 0.00 0.00 0.00", "F -0.69 -1.54 -1.24", "F -1.70 0.19 1.27", "F 2.13 0.00 0.23", "F 0.07 2.15 0.10", "F 0.78 0.71 -1.96", "F 0.67 0.61 2.20", "F -2.15 0.73 -1.03", "F -0.75 -2.08 1.20", "Y -2.66 -1.48 -0.06", "Y 1.14 -1.63 2.33", "F 1.92 -2.54 0.31", "Y 2.29 2.18 -0.75", "Y -1.11 2.15 2.21", "Y -1.09 2.09 -2.53", "Y 0.60 -1.48 -3.08", "F -1.21 -0.08 -3.30", "F 2.75 -1.37 -2.19", "F 0.83 3.28 -2.09", "F 3.14 2.08 1.41", "F -0.40 -1.39 3.81", "F -2.28 3.29 -0.94", "Y 3.88 -1.38 -0.20", "F 0.87 3.30 2.33", "F 0.86 -3.51 -2.05", "F 3.25 -1.37 2.21", "F -3.30 2.17 1.48", "F 4.09 0.80 -0.97", "F -2.31 -3.58 -0.81", "F -3.50 -1.41 -2.15", "F -2.36 0.80 3.57", "F -4.39 -0.09 0.14", "F -3.54 -1.46 2.19", "F -1.28 -2.77 -3.28"], "highest_saddle": ["Ca 0.00 0.00 0.00", "F -1.63 -0.25 -1.15", "F 1.56 1.16 0.85", "F 1.41 -1.43 0.83", "F 0.15 1.73 -1.54", "F 1.82 -0.19 -1.49", "F -1.58 1.05 1.42", "F -1.37 -1.31 1.49", "F 0.15 -2.15 -1.52", "Y 0.52 -0.30 2.83", "Y -0.07 -0.25 -2.93", "Y -3.23 -0.22 0.33", "F -0.55 3.21 0.38", "Y 3.35 -0.20 0.26", "F 0.27 1.94 2.79", "F -2.93 1.93 -0.58", "Y 1.62 3.27 -0.29", "F -0.60 -3.66 0.40", "F -1.85 1.16 -3.04", "F 0.32 -2.49 2.79", "F 2.64 -0.23 2.67", "F -2.90 -2.38 -0.49", "F -1.87 -1.62 -3.04", "Y 1.57 -3.65 -0.27", "F 3.46 1.92 -0.58", "Y -1.64 3.21 -1.99", "F 3.39 -2.32 -0.56", "F 1.42 1.05 -3.89", "Y -1.59 3.21 2.41", "F -1.02 -0.22 4.22", "F 1.44 -1.51 -3.90", "Y -1.63 -3.64 -1.96"]}, "warnings_in_any_run_including_those_set_aside": {"cutoff_below_recommended": "The cutoff of 420 eV is below the recommended 500 eV.", "neb_end_point": "The first end point has a residual force of 0.063 eV/Å, so the barrier from this end point is underestimated.", "barrier_in_doubt": "The path is highest at an end point, so it has no barrier, to the accuracy of force_tolerance."}, "run_times": ["a first look at one charge, with several r²SCAN relaxations side by side, in our DFT code (65 atoms): 107 s on 16 vCPUs (AMD EPYC).", "a stretch of the search, which is many r²SCAN relaxations and elastic bands, in our DFT code, 2 runs (65 to 257 atoms): 2,770 to 4,582 s each on 16 vCPUs (AMD EPYC).", "r²SCAN single point, in our DFT code, 2 runs (65 atoms): 15 to 16 s each on 16 vCPUs (AMD EPYC).", "r²SCAN single point, at the higher cutoff and on the finer mesh, in our DFT code, 3 runs (257 atoms): 61 to 76 s each on 16 vCPUs (AMD EPYC).", "relaxations in r²SCAN and then in HSE06, in our DFT code, 2 runs (65 atoms): 50 to 59 s each on 16 vCPUs (AMD EPYC).", "elastic bands in r²SCAN and then in HSE06, with their ends' relaxations, in our DFT code (65 atoms): 223 s on 16 vCPUs (AMD EPYC).", "HSE06 single point, in our DFT code (65 atoms): 31 s on 16 vCPUs (AMD EPYC).", "r²SCAN single points that test a closed shell against spin-polarised states, in our DFT code, 3 runs (65 to 257 atoms): 39 to 214 s each on 16 vCPUs (AMD EPYC)."]}